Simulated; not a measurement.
{"formula": "C4H12Cu2F4N2O4", "space_group": "C2/c", "property": "effective masses", "method": {"name": "r²SCAN+rVV10 without spin–orbit coupling or phonons, as the bare bands' conductivity masses, averaged over each edge's carriers at 300 K", "program": "The DFT code and BoltzTraP2 26.3.1"}, "notes": ["A carrier's mass is the harmonic mean over directions.", "The distance to the next band is the least at one k-point, among the states within 0.1 eV of the edge.", "The moments are held in their order, which a real crystal may have lost at 300 K. Another order, even of nearly the same energy, can halve or double a heavy mass.", "Values are capped at 50 mₑ. A heavier mass is only rough, and the interpolation's noise can make it far too light.", "Coordinates of k are in the reciprocal axes of the conventional cell.", "The remaining notes are on the crystal's structure and ground state.", "r²SCAN binds monovalent Cu in oxides too weakly against divalent Cu and the metal, by about 0.1 eV for each Cu atom in our test against measurement. So it makes Cu₂O unstable against CuO and Cu, though the real one is stable.", "Without a U, the gap in r²SCAN+rVV10 of a compound with moments on an open d shell can be several times too narrow.", "r²SCAN+rVV10 can choose the wrong magnetic order, or give one to a crystal that really has none."], "caution": "Some of these results are doubtful; see the notes after them.", "structure": {"cell": {"a": 20.537, "b": 7.503, "c": 6.484, "beta": 95.35}, "sites": [["N", "8f", 0.1848, 0.248, 0.42], ["H", "8f", 0.0408, 0.148, 0.5637], ["H", "8f", 0.0446, 0.3584, 0.5661], ["H", "8f", 0.1046, 0.1457, 0.8899], ["H", "8f", 0.1083, 0.3542, 0.8919], ["H", "8f", 0.1725, 0.0439, 0.6273], ["H", "8f", 0.2089, 0.4522, 0.228], ["Cu", "8f", 0.0804, 0.2506, 0.2339], ["C", "8f", 0.2073, 0.1359, 0.5702], ["C", "8f", 0.2275, 0.3617, 0.3501], ["O", "8f", 0.03, 0.255, 0.4777], ["O", "8f", 0.1223, 0.2475, 0.975], ["F", "8f", 0.0738, 0.0032, 0.7276], ["F", "8f", 0.0804, 0.4956, 0.7254]], "relaxed_in": "r²SCAN+rVV10", "starting_structure": "a measured one, of the deuterated compound, from the Crystallography Open Database"}, "values": {"electron_mass_mₑ": "over 50", "electron_masses_by_direction_mₑ": {"along b": 22, "at 19° from c": "over 50", "at 19° from the normal to the bc plane": "over 50"}, "electron_density_of_states_mass_mₑ": 18, "effective_density_of_conduction_states_at_300_K_per_cm3": 1.9e+21, "conduction_bottom_at": "zone-boundary point k = (1, 0, −0.5)", "distance_to_the_next_conduction_band_of_its_spin_eV": 0.0, "hole_mass_mₑ": 8.9, "hole_masses_by_direction_mₑ": {"at 16° from [101]": 3.4, "along b": 27, "at 28° from c": "over 50"}, "hole_density_of_states_mass_mₑ": 11, "effective_density_of_valence_states_at_300_K_per_cm3": 9.1e+20, "valence_top_at": "Γ", "distance_to_the_next_valence_band_of_its_spin_eV": 0.09}, "ground_state": {"method": "r²SCAN+rVV10", "program": "dft", "energy_above_hull_meV_per_atom": 156, "magnetic_order": "antiferromagnetic"}, "notes_on_the_results": {"notes": ["Electrons, whose edge lies at the zone-boundary point k = (1, 0, −0.5): 22.1 mₑ along b, 100 at 19° from c and 680 at 19° from the normal to the bc plane, with a harmonic mean of 53. Their density-of-states mass, with all bands and valleys, is 17.6 mₑ. At the edge's own wavevector, the next band of its spin lies 0.07 eV higher. Among the states within 0.1 eV of the edge, that vertical distance falls to zero.", "The valence band comes within 0.02 eV of its top at the zone-boundary point k = (1, 0, −0.5) too.", "Holes, whose edge lies at Γ: 3.36 mₑ at 16° from [101], 26.6 along b and 580 at 28° from c, with a harmonic mean of 8.90. Their band comes within 0.02 eV of that edge at the zone-boundary point k = (1, 0, −0.5), where the gap counts as direct. Their density-of-states mass, with all bands and valleys, is 11.0 mₑ. At the edge's own wavevector, the next band of its spin lies 0.29 eV lower. Among the states within 0.1 eV of the edge, that vertical distance falls to about 0.09 eV.", "HSE06 puts the conduction bottom at Γ, so the electrons' masses may differ from these.", "The gap of these bands, 1.46 eV, is well under HSE06's, 4.20, but HSE06 can overstate the gaps of such compounds, so either may be the nearer.", "The remaining notes are on the crystal's structure and ground state.", "Its volume ends 8% smaller than in the measured structure from which it began. The calculation leaves out thermal and zero-point expansion."], "on_the_method": {"known_error": "We have no test on magnets or on crystals of molecules or on bands as narrow as its electrons' and holes', whose masses depend strongly on the functional, and whose real carriers often hop as small polarons."}}, "run_times": {"this_property": ["r²SCAN+rVV10 single point with band energies, 6 runs (56 atoms, 75 k-points, spin-polarised): from 37 s (bands at 1 k-point) to 3.3 min (bands at 320 k-points) on 16 vCPUs (AMD EPYC), summing to 12 min.", "BoltzTraP2, band interpolation and Boltzmann transport (56 atoms, 8 bands, 508 irreducible k-points): 5 s on 4 vCPUs (AMD EPYC).", "Together these used 3.2 vCPU-hours."]}}